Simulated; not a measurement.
{"formula": "K3Mn2GeCl9", "space_group": "P-3m1", "property": "magnetic ordering temperature, exchange couplings and magnons", "method": {"name": "r²SCAN+U+rVV10 (U = 1.7 eV on Mn) fit to collinear orders' energies, with a classical Monte Carlo", "program": "The DFT code and UppASD 6.0.2", "known_error": "On oxides and fluorides with a U it was mostly too low, and came within a quarter of the measured ordering temperature for 7 of 9 in our first test but only 1 of 11 in a second, where it gave 0.1 to 2 times the measured one, and it was far too high for a ferromagnetic iodide."}, "notes": ["The couplings are from the energies of collinear orders, with the relaxed crystal held. 12 runs were made, in cells of up to 30 atoms. The k-meshes have 16 to 36 points.", "The Curie–Weiss temperature is much rougher than an ordering temperature, and can have the wrong sign where couplings compete.", "With the same couplings, quantum spins S would have mean-field and Curie–Weiss temperatures (S + 1)/S times as large as these classical ones.", "With a U the couplings and magnons may still be too strong. Classical spins order too low, which can hide that in the temperature.", "The remaining notes are on the crystal's structure and ground state.", "In our tests on five chlorides and bromides, the gap in r²SCAN with a U was up to 1.5 eV too narrow.", "r²SCAN+U+rVV10 can choose the wrong magnetic order, or give one to a crystal that really has none."], "caution": "Some of these results are doubtful; see the notes after them.", "values": {"neel_temperature_K": null}, "structure": {"cell": {"a": 7.15, "c": 8.77}, "sites": [["K", "1a", 0, 0, 0], ["K", "2d", "1/3", "2/3", 0.3334], ["Mn", "2d", "1/3", "2/3", 0.8393], ["Ge", "1b", 0, 0, 0.5], ["Cl", "3e", 0.5, 0, 0], ["Cl", "6i", 0.1701, 0.8299, 0.6725]], "relaxed_in": "r²SCAN+U+rVV10 (U = 1.7 eV on Mn)", "starting_structure": "a calculated one from the Alexandria database"}, "ground_state": {"method": "r²SCAN+U+rVV10", "program": "dft", "energy_above_hull_meV_per_atom": 53, "magnetic_order": "antiferromagnetic"}, "notes_on_the_results": {"notes": ["The fit is too poor for any of the figures below to be given as a value. Such a misfit comes from couplings of more than two spins, from orbitals that are filled differently in different orders, or from longer couplings than could be fitted.", "They are fitted to E = −Σ J e·e over pairs of unit vectors, so a positive J favours parallel spins. There are 5 couplings, out to 8.8 Å, which take in those of longer bonds. Of the couplings, 4 are too small to tell from none, and taken as none. The fit misses the energies by 2.4 meV per spin, where those energies span 23 meV per spin. The spins are Mn 5.0 μB, by the orders' net moments.", "The chief couplings in meV, each with the first atom's number of such neighbours and how their spins lie: Mn–Mn −6.91 (3 at 5.00 Å, opposed).", "All of one atom's couplings add up to: Mn +20.7 meV. In such a sum each counts as positive where it favours this order. In the model, parallel spins lie 21 meV per spin above this order, with the structure held.", "In the model this order is stable against every small turn, so no spiral, canting or other order lies lower.", "In a classical Monte Carlo (UppASD) it orders at 29 K, against 80 K in mean field. In one direction its order has next to no stiffness, since its layers or chains are hardly coupled or since couplings cancel, and a lone layer or chain of such spins never quite orders. So the Monte Carlo's figure is only an estimate: the temperature at which the order spreads across the finite sample that was simulated, or across one of its layers. Whether and where the real crystal orders would depend on its anisotropy and on quantum fluctuations, which are left out. The Curie–Weiss temperature is −80 K for these classical spins.", "Magnons, by UppASD's linear spin-wave theory without anisotropy: their band is 8.3 meV wide, and long waves travel at 3.7 km/s in the fastest direction. The long waves' speed in the slowest direction couldn't be settled."]}, "run_times": {"this_property": ["r²SCAN+U+rVV10 single point, 2 runs (15 atoms, 36 k-points, spin-polarised): 22 to 85 s each on 4 vCPUs (Intel Xeon).", "r²SCAN+U+rVV10 single point, 10 runs (30 atoms, spin-polarised): from 10 s (18 k-points) to 22 s (36 k-points) on 16 vCPUs (Intel Xeon), summing to 2.9 min.", "UppASD, classical Heisenberg Monte Carlo temperature scan with the model's ground state and spin waves (2 spins and 3 couplings per cell, supercells of some thousands of spins): 27 s on 16 vCPUs (AMD EPYC).", "Together these used 60 vCPU-minutes."]}}